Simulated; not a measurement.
{"subject": "Segregation of Cu in place of Al to the (101)[010] symmetric tilt boundary of CuAl2 (θ phase)", "series": ["Guests in place of Al at the (101)[010] symmetric tilt boundary of CuAl2 (θ phase), in which the guest changes", "Cu in place of Al at the grain boundaries of CuAl2 (θ phase), in which the boundary changes"], "method": "Plane-wave PAW r²SCAN, at a cutoff of 450 eV, with no spin–orbit coupling, zero-point energy or entropy. The periodic cell has 168 sites and one guest for every 0.92 nm² of the boundary, 9.8 Å from its images. Its size is fixed, and its second boundary, whose atoms are held, is 13.3 Å away. The learned potential PET-MAD proposed forms at the boundary from 42 starts. r²SCAN relaxed 6 of those forms, mostly the likeliest to be lowest. The perfect crystal, in a cell of 96 sites, was searched likewise. A guest beside a vacancy wasn't tried, and a large one may lie lower there. Relaxations ran to 0.015 eV/Å, looser than the program's default, on 4 k-points with a Gaussian smearing of 0.25 eV. Each energy is a single point on 23 k-points, at a smearing of 0.15 eV, with a search for lower electronic states, extrapolated to no smearing. In those the program solves a few k-points and interpolates to the rest, which isn't its default, and the search's trials take a coarser mesh. The other cells' meshes are about as dense. The other methods are such single points on r²SCAN's lowest structures, scaled to their own volume of CuAl2: PBEsol (360 eV, lengths × 1.0011) and RPBE (360 eV, lengths × 1.0199). Neighbours are an element's atoms up to 1.25 times as far as its nearest. A segregation energy is a form's energy less that of the guest's lowest form in the perfect crystal, so a negative one means that the boundary binds it. Whether the guest would dissolve or precipitate isn't tested.", "known_errors": "In our tests on 6 cases in conducting compounds, twice the area moved the lowest segregation energy by 0.03 eV on average (3% of the mean size, and at most 0.05 eV), and the change in the work of separation by 0.02 eV on average (2% of the mean size, and at most 0.03 eV). Harder searches on other potentials found a form over 0.05 eV lower, in the bulk or at the boundary, in 1 of 20 random cases, and on the faces in 1 of 20. The wider cells were of NiAl, RuAl and TiN, the searches were in those, ZrN and TaN, and neither had a silicide or an antisite.", "lab_check": "Too few measurements could be compared to pass or fail our segregation energies in conducting compounds. Against the only one, a loosely measured free energy in NiAl, r²SCAN bound the guest too strongly, by 438% of the measured size.", "clean_boundary": {"method": "r²SCAN", "crystal": "θ phase", "disorientation_deg": 77.37, "energy_J_m2": 0.232, "excess_volume_A": 0.16, "work_of_separation_J_m2": 2.21, "roomiest_hole_radius_A": 1.97, "roomiest_hole_radius_in_the_bulk_A": 1.85, "repeat_in_coincidence_cells": 1, "found_by": "A search of 2,770 trials on interatomic potentials, ranked by the learned PET-MAD, varied the grains' slide, the boundary's number of atoms and its repeat, at the crystal's composition. r²SCAN relaxed the lowest candidates, and this is the lowest of those that ended soundly, or the simplest that ties with it. Another form lies within 3% of its energy."}, "in_the_perfect_crystal": [{"form": "in place of Al", "r²SCAN": {"site_without_the_guest": {"neighbours": "4 Cu at a mean 2.56 Å and 11 Al at a mean 3.04 Å", "Voronoi_volume_A3": 15.6}, "guest_to_neighbours_A": {"Cu": [2.57, 2.57, 2.57, 2.57], "Al": [2.62, 2.72, 2.73, 3.05, 3.06, 3.06, 3.06, 3.12, 3.12, 3.21, 3.21]}, "guest_Voronoi_volume_A3": 15.1, "largest_move_of_the_host_A": 0.12, "guest_Bader_charge_e": -0.35}}], "at_the_boundary": [{"form": "in place of Al, on the plane (the tightest site)", "such_places_per_nm2": 4.34, "r²SCAN": {"site_without_the_guest": {"neighbours": "4 Cu at a mean 2.48 Å and 9 Al at a mean 2.94 Å", "Voronoi_volume_A3": 14.5}, "guest_off_that_site_A": 0.85, "guest_to_neighbours_A": {"Cu": [2.48, 2.52, 2.54, 2.54], "Al": [2.48, 2.48, 2.5, 2.52, 2.53]}, "guest_Voronoi_volume_A3": 13.4, "largest_move_of_the_host_A": 0.2, "guest_Bader_charge_e": -1.37, "segregation_energy_eV": -0.54}}, {"form": "in place of Al, 2.4 Å from the plane", "such_places_per_nm2": 8.67, "r²SCAN": {"site_without_the_guest": {"neighbours": "4 Cu at a mean 2.59 Å and 9 Al at a mean 2.98 Å", "Voronoi_volume_A3": 15.8}, "guest_to_neighbours_A": {"Cu": [2.52, 2.56, 2.68, 2.73], "Al": [2.56, 2.57, 2.69, 2.93, 2.95, 3.09, 3.17, 3.18]}, "guest_Voronoi_volume_A3": 15.2, "largest_move_of_the_host_A": 0.15, "guest_Bader_charge_e": -0.47, "segregation_energy_eV": -0.16}}, {"form": "in place of Al, 1.8 Å from the plane", "such_places_per_nm2": 8.67, "r²SCAN": {"site_without_the_guest": {"neighbours": "4 Cu at a mean 2.58 Å and 11 Al at a mean 3.07 Å", "Voronoi_volume_A3": 16.3}, "guest_off_that_site_A": 0.77, "guest_to_neighbours_A": {"Cu": [2.46, 2.48, 2.52, 2.53], "Al": [2.56, 2.59, 2.61, 2.66, 2.67, 2.7]}, "guest_Voronoi_volume_A3": 13.9, "largest_move_of_the_host_A": 0.99, "guest_Bader_charge_e": -0.75, "segregation_energy_eV": -0.12}}, {"form": "in place of Al, 3.5 Å from the plane", "such_places_per_nm2": 8.67, "r²SCAN": {"site_without_the_guest": {"neighbours": "4 Cu at a mean 2.54 Å and 10 Al at a mean 3.04 Å", "Voronoi_volume_A3": 15.7}, "guest_to_neighbours_A": {"Cu": [2.54, 2.55, 2.55, 2.55], "Al": [2.57, 2.68, 2.69, 3.07, 3.07, 3.07, 3.08, 3.08]}, "guest_Voronoi_volume_A3": 15.0, "largest_move_of_the_host_A": 0.15, "guest_Bader_charge_e": -0.43, "segregation_energy_eV": -0.08}}, {"form": "in place of Al, on the plane (the roomiest site)", "such_places_per_nm2": 4.34, "r²SCAN": {"site_without_the_guest": {"neighbours": "4 Cu at a mean 2.61 Å and 13 Al at a mean 3.23 Å", "Voronoi_volume_A3": 17.3}, "guest_to_neighbours_A": {"Cu": [2.48, 2.48, 2.61, 2.63], "Al": [2.57, 2.66, 2.67, 2.68, 2.7]}, "guest_Voronoi_volume_A3": 15.5, "largest_move_of_the_host_A": 1.02, "guest_Bader_charge_e": -0.48, "segregation_energy_eV": 0.15}}], "lowest_form": {"segregation_energy_eV": {"r²SCAN": -0.54, "PBEsol": -0.54, "RPBE": -0.48}, "agreement": "The methods agree on the sign. In r²SCAN, PBEsol and RPBE the boundary binds the guest. They span 0.06 eV, or 11% of the largest."}, "cohesion": {"method": "The cell is parted at the weakest cut that was found for the clean boundary (others may be as weak) by 13 Å of vacuum, with a dipole correction, and relaxed. The change in the work of separation is the guest's energy on the faces less that in its lowest form at the boundary (Rice and Wang's measure), so a positive one strengthens it and a negative one embrittles it. This is ideal brittle parting, with no plasticity, and it matters only as far as the guest gathers there. r²SCAN relaxed 5 of the potential's forms on the faces.", "lab_check": "Too few measurements could be compared to pass or fail our changes to cohesion in conducting compounds. r²SCAN had the right sign for 0 of 2 guests that mechanical tests find to strengthen NiAl's boundaries, or for 2 of 2 with the guest left where the cut finds it. No other compound was checked.", "with_the_guest_in_its_lowest_form_on_or_just_under_either_face": {"form": "in place of Al, 2.7 Å beneath the outermost plane of a face that ends in Al and Cu", "r²SCAN": {"site_without_the_guest": {"neighbours": "4 Cu at a mean 2.54 Å and 11 Al at a mean 3.03 Å", "Voronoi_volume_A3": 15.4}, "guest_to_neighbours_A": {"Cu": [2.52, 2.55, 2.66, 2.71], "Al": [2.57, 2.64, 2.73, 2.82, 2.84, 3.12, 3.13]}, "guest_Voronoi_volume_A3": 14.8, "largest_move_of_the_host_A": 0.4, "guest_Bader_charge_e": -0.49, "change_in_work_function_eV": -0.01, "segregation_energy_eV": -0.06}, "change_in_work_of_separation_eV_per_guest": {"r²SCAN": 0.48, "PBEsol": 0.46, "RPBE": 0.39}, "at_this_coverage": {"r²SCAN": {"J_m2": 0.08, "percent_of_the_clean_work": 3.8}}, "agreement": "The methods agree on the sign. In r²SCAN, PBEsol and RPBE it raises the work of separation of the boundary. They span 0.09 eV, or 19% of the largest."}, "with_the_guest_left_where_that_cut_finds_it": {"form": "in place of Al, 0.3 Å beneath the outermost plane of a face that ends in Al and Cu, though open to the vacuum", "r²SCAN": {"site_without_the_guest": {"neighbours": "3 Cu at a mean 2.50 Å and 6 Al at a mean 3.11 Å"}, "guest_off_that_site_A": 0.46, "guest_to_neighbours_A": {"Cu": [2.43, 2.47, 2.55], "Al": [2.44, 2.47, 2.49]}, "largest_move_of_the_host_A": 0.18, "guest_Bader_charge_e": -0.8, "change_in_work_function_eV": -0.03, "segregation_energy_eV": 0.04}, "change_in_work_of_separation_eV_per_guest": {"r²SCAN": 0.58, "PBEsol": 0.55, "RPBE": 0.37}, "at_this_coverage": {"r²SCAN": {"J_m2": 0.1, "percent_of_the_clean_work": 4.6}}, "agreement": "The methods agree on the sign. In r²SCAN, PBEsol and RPBE it raises the work of this parting, which isn't the easiest. They span 0.21 eV, or 36% of the largest."}}, "structure": {"about": "The lowest form at the boundary, relaxed in r²SCAN, in Å, from the guest outwards. The boundary is normal to z.", "cell": [[9.002, -3.842, 0.0], [6.001, 7.685, 0.0], [0.0, 0.0, 26.559]], "atoms": "Cu 0.00 0.00 0.00; Cu -1.44 -2.01 0.00; Al -0.37 1.86 -1.60; Al -0.38 1.85 1.61; Al -2.48 0.26 0.02; Cu 1.63 1.92 0.01; Al -0.37 -1.20 -2.19; Al -0.37 -1.20 2.19; Cu 1.69 0.31 -1.86; Cu 1.69 0.31 1.87; Al 3.55 0.29 0.01; Al 0.56 -3.54 0.01; Al 2.54 -2.08 -1.51; Al 2.54 -2.09 1.53; Al -2.42 3.32 0.00; Al -2.27 0.25 -3.50; Al -2.27 0.24 3.50; Al 0.56 4.16 0.02; Cu -1.32 -3.51 -1.96; Cu -1.33 -3.51 1.97; Cu 1.65 -1.20 -3.76; Cu 1.65 -1.20 3.76; Al -3.44 -2.08 -1.57; Al -3.44 -2.09 1.59; Al 0.70 1.13 -4.14; Al 2.55 2.63 -2.35; Al 2.55 2.63 2.36; Al 0.70 1.13 4.15; Cu -4.31 0.32 -1.95; Cu -4.31 0.32 1.96; Cu -4.40 1.87 0.01; Cu -1.33 4.18 -1.96; Cu -1.33 4.18 1.97; Cu -1.35 2.62 -3.81; Cu -1.35 2.62 3.82; Al 3.65 3.26 0.00; Al -3.44 2.61 -2.37; Al -3.44 2.61 2.38; Al 0.67 -3.53 -3.49; Al 0.67 -3.53 3.49; Al 3.68 0.30 -3.47; Al 3.68 0.30 3.47; Al -5.38 -0.58 0.01; Al 0.68 4.15 -3.50; Al -2.30 -2.70 -4.17; Al 0.68 4.15 3.51; Al -2.30 -2.70 4.18; Al -0.39 -1.20 -5.34; Al -0.39 -1.20 5.35; Cu -1.41 5.72 0.01; Cu -4.35 -1.21 -3.81; Cu -4.35 -1.21 3.83; Cu -1.34 1.14 -5.70; Cu -1.35 1.14 5.70; Al 5.57 1.77 1.57; Al 5.57 1.78 -1.56; Al 3.69 -2.70 -4.15; Al 3.69 -2.70 4.16; Cu 1.65 -2.69 -5.67; Cu 1.64 -2.69 5.68; Al 2.60 2.63 -5.36; Al 2.60 2.63 5.37; Al 2.60 -0.36 -6.01; Cu 4.65 2.63 -3.81; Cu 4.65 2.63 3.81; Al 2.60 -0.36 6.01; Al -3.39 2.63 -5.36; Al -3.39 2.63 5.37; Al -3.40 -0.36 -6.03; Al -3.39 -0.36 6.04; Al -6.45 -1.20 -2.37; Al -0.40 3.48 -6.04; Al -6.45 -1.20 2.38; Al -0.40 3.48 6.05; Al 0.70 1.13 -7.23; Al 0.69 1.13 7.23; Al -0.40 -4.20 -6.03; Al -0.40 -4.20 6.04; Cu 4.65 1.14 -5.69; Cu 4.65 1.14 5.69; Cu -4.35 -2.71 -5.70; Cu -4.35 -2.71 5.71; Cu -1.36 -0.37 -7.57; Cu -1.36 -0.36 7.58; Al 6.69 1.14 -4.17; Al 6.69 1.14 4.18; Al -2.31 -2.71 -7.23; Al -2.31 -2.71 7.24; Al 0.69 -1.86 -7.90; Al 0.68 -1.86 7.90; Al -6.40 -1.20 -5.36; Al -6.40 -1.20 5.37; Al -2.31 1.98 -7.90; Al -2.32 1.98 7.91; Cu 1.64 3.48 -7.57; Cu 1.64 3.48 7.58; Al 3.69 -2.70 7.22; Al 3.69 -2.71 -7.22; Cu 1.64 -4.20 -7.56; Cu 1.64 -4.20 7.57; Cu 4.64 -0.36 -7.57; Cu 4.64 -0.36 7.57; Al 3.69 1.98 -7.90; Al 3.68 1.98 7.91; Al 2.60 -0.36 -9.10; Al 2.60 -0.36 9.10; Al -5.31 -1.86 -7.91; Al -5.32 -1.86 7.91; Al -3.40 -0.36 -9.10; Al -3.40 -0.36 9.10; Cu -1.36 -1.86 -9.46; Cu -1.36 -1.86 9.47; Al -0.41 3.48 -9.10; Al -0.40 3.48 9.11; Al -0.39 0.48 -9.77; Al -0.40 0.48 9.78; Cu 1.64 1.98 -9.46; Cu 1.64 1.98 9.47; Al 6.69 1.14 -7.23; Al 6.69 1.14 7.23; Al -0.40 -4.20 -9.10; Al -0.40 -4.20 9.10; Cu -4.36 1.98 -9.46; Cu -4.36 1.98 9.46; Al 2.61 -3.36 -9.76; Al 2.60 -3.36 9.77; Al -3.39 -3.37 -9.77; Al -3.40 -3.37 9.78; Al 0.74 -1.86 -10.91; Al 0.74 -1.86 10.92; Al 5.61 0.48 -9.77; Al 5.61 0.48 9.77; Al -2.26 1.98 -10.91; Al -2.26 1.98 10.91; Cu 1.61 0.45 -11.32; Cu 1.61 0.45 11.33; Al 3.74 1.98 -10.91; Al 3.74 1.98 10.91; Cu -1.39 -3.39 -11.32; Cu -1.39 -3.39 11.33; Al -2.30 -0.99 -11.71; Al -2.30 -0.99 11.71; Al 0.71 2.85 -11.71; Al 0.71 2.85 11.71; Cu -7.36 -1.86 -9.46; Cu -7.36 -1.86 9.46; Cu -4.39 0.45 -11.32; Cu -4.39 0.45 11.33; Cu -1.39 4.29 -11.32; Cu -1.39 4.29 11.33; Al -5.26 -1.86 -10.91; Al -5.26 -1.86 10.91; Al 3.71 -0.99 -11.71; Al 3.71 -0.99 11.71; Al 0.71 -4.84 -11.71; Al 0.71 -4.84 11.71; Al -0.28 0.50 -13.28; Cu 1.68 -1.09 -13.28; Al -0.35 -2.48 -13.28; Al 2.65 1.37 -13.28; Cu -1.32 2.75 -13.28; Al -3.36 1.37 -13.28; Al 2.72 -3.35 -13.28; Cu -4.32 -1.09 -13.28; Al -3.28 -3.35 -13.28; Al -0.36 5.21 -13.28; Cu 4.68 2.75 -13.28; Al 5.72 0.50 -13.28"}, "run_times": ["relaxations with the learned potential PET-MAD, which propose the guest's sites, 3 runs (96 to 168 atoms): 45 to 357 s each on 16 vCPUs (AMD EPYC).", "r²SCAN relaxation, 19 runs (96 to 168 atoms): 84 to 372 s each on 8 vCPUs (AMD EPYC, Intel Xeon).", "r²SCAN single point, with a search for lower electronic states, in the DFT code, 2 runs (96 atoms): 331 to 375 s each on 8 vCPUs (AMD EPYC).", "PBEsol stresses of the perfect crystal, for its lattice, in the DFT code (6 atoms): 51 s on 16 vCPUs (AMD EPYC).", "PBEsol single point, with a search for lower electronic states, in the DFT code, 2 runs (96 atoms): 153 to 158 s each on 8 vCPUs (AMD EPYC).", "RPBE stresses of the perfect crystal, for its lattice, in the DFT code (6 atoms): 49 s on 16 vCPUs (AMD EPYC).", "RPBE single point, with a search for lower electronic states, in the DFT code, 2 runs (96 atoms): 137 to 138 s each on 8 vCPUs (AMD EPYC).", "r²SCAN single point, with a search for lower electronic states, in the DFT code, 5 runs (168 atoms): 26 to 46 s each on one H200.", "r²SCAN single point, with a search for lower electronic states, in the DFT code, 4 runs (168 atoms): 597 to 656 s each on 16 vCPUs (AMD EPYC).", "PBEsol single point, with a search for lower electronic states, in the DFT code, 5 runs (168 atoms): 16 to 24 s each on one H200.", "RPBE single point, with a search for lower electronic states, in the DFT code (168 atoms): 23 s on one H100.", "RPBE single point, with a search for lower electronic states, in the DFT code, 4 runs (168 atoms): 18 to 35 s each on one H200.", "r²SCAN single point, with a search for lower electronic states, in the DFT code (168 atoms): 49 s on one H100."]}